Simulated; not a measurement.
{"formula": "CsTl2InF6", "space_group": "R-3m", "property": "orbital make-up of the electronic states", "method": {"name": "r²SCAN, with Löwdin's projections of the states", "program": "our DFT code", "known_error": "In our tests on 61 crystals, our DFT code and VASP agreed within 0.05 eV on a centre and 1 point on a share nine times in ten, but another choice of orbitals often changes a share by 10 to 60% of itself, and typically moves a centre by 0.1 eV, or by 0.3 for an early metal's d and 0.7 for a metal's p."}, "notes": ["Our DFT code projects the states on free atoms' orbitals, made orthogonal by Löwdin's method, and our own script averages over energy, so counts and shares are approximate.", "A shell's centre is the mean energy of the middle 80% of its filled states, over all its element's atoms, and its marks are the means around their 10% and 90% points. Its count includes its share of the bonds, so a formally empty shell has one too.", "What a shell has below the lowest energy that is counted, as in the 2s bands of N, O and F, is left out, so its count can be short.", "Energies are from the valence-band top, and states are counted down to −12 eV, or −17 for Cs 5p, Tl 6s and In 5s. A shell may have gaps between its marks, so its centre is a mean and needn't be a level. Weight in a distant band can pull a mark far out, and the centre too.", "The shares of the highest filled and the lowest empty state are means over any states that are degenerate with them. Those within 0.3 eV can differ, since a flatter band nearby can outweigh that state.", "The rest of the states lies in shells that aren't named, such as most elements' outer s, or in no orbital, as between the atoms. Most metals' empty p shells aren't projected on, so their neighbours' counts and shares take in part of that weight.", "The empty d shell of Cs isn't projected on, so the other atoms' shares take in part of that weight.", "These states are calculated without spin–orbit coupling, which would split Cs 5p, In 5p and Tl 6p.", "The remaining notes are on the crystal's structure and ground state.", "Without spin–orbit coupling, the gap in r²SCAN of a halide of Tl or Pb is typically about 10% too narrow.", "With spin–orbit coupling a gap in r²SCAN is usually too narrow, so it needn't be nearer the real one than the gap without."], "structure": {"cell": {"a": 6.25, "c": 20.644}, "sites": [["Cs", "3a", 0, 0, 0], ["Tl", "6c", 0, 0, 0.204], ["In", "3b", 0, 0, 0.5], ["F", "18h", 0.1626, 0.8374, 0.5542]], "relaxed_in": "r²SCAN", "starting_structure": "a calculated one from the Alexandria database"}, "values": {"filled_shells": {"Cs 5p": {"electrons_per_atom": 5.9, "centre_eV": -5.4, "lower_mark_eV": -5.6, "upper_mark_eV": -4.0}, "Tl 6s": {"electrons_per_atom": 1.8, "centre_eV": -1.75, "lower_mark_eV": -3.8, "upper_mark_eV": 0.0}, "Tl 6p": {"electrons_per_atom": 0.4, "centre_eV": -2.1, "lower_mark_eV": -4.3, "upper_mark_eV": -0.1}, "In 5s": {"electrons_per_atom": 0.4, "centre_eV": -4.45, "lower_mark_eV": -5.4, "upper_mark_eV": -4.1}, "In 5p": {"electrons_per_atom": 0.6, "centre_eV": -3.16, "lower_mark_eV": -3.8, "upper_mark_eV": -2.5}, "F 2p": {"electrons_per_atom": 5.7, "centre_eV": -2.01, "lower_mark_eV": -3.7, "upper_mark_eV": -1.1}}, "shares_within_0.3_eV_of_the_valence_band_top_percent": {"Tl 6s": 50, "F 2p": 44, "Tl 6p": 5, "the rest": 1}, "shares_within_0.3_eV_of_the_conduction_band_bottom_percent": {"Tl 6p": 63, "F 2p": 10, "In 5s": 9, "Tl 6s": 1, "the rest": 17}, "shares_of_the_highest_filled_state_percent": {"Tl 6s": 49, "F 2p": 45, "Tl 6p": 5, "the rest": 1}, "shares_of_the_lowest_empty_state_percent": {"Tl 6p": 61, "In 5s": 8, "F 2p": 8, "Tl 6s": 1, "the rest": 22}}, "ground_state": {"method": "r²SCAN", "program": "our DFT code", "energy_above_hull_meV_per_atom": 14, "magnetic_order": "none"}, "notes_on_the_results": {"notes": ["The highest energy at which Cs 5p holds most of the states is −5.34 eV, and the next band begins 0.60 eV above that."]}, "run_times": {"this_property": ["Our DFT code, r²SCAN single point with density of states (10 atoms, 5×5×5 k-mesh, 11×11×11 k-mesh for the density of states): 7 s on 16 vCPUs (AMD EPYC)."]}}